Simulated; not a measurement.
{"formula": "TaW3", "space_group": "Immm", "property": "pair of antisites", "of": {"defect": "Ta and W on each other's sites", "charge": 0}, "method": {"name": "r²SCAN supercell, relaxed in a fixed cell", "program": "dft", "known_error": "It wasn't checked against measurement; in our tests larger cells changed it by up to 0.52 eV, and may change it by more where the two atoms aren't neighbours or leave their sites."}, "notes": ["Two nearby atoms of unlike elements, from among Ta and W, were exchanged in a supercell of 48 atoms that repeats every 9.6 Å, and all atoms were relaxed in the fixed cell.", "An element's sites are numbered in the order in which the structure lists them.", "The values leave out spin–orbit coupling."], "structure": {"cell": {"a": 3.196, "b": 4.516, "c": 9.052}, "sites": [["Ta", "2a", 0, 0, 0], ["W", "2c", 0.5, 0.5, 0], ["W", "4j", 0.5, 0, 0.2535]], "relaxed_in": "r²SCAN", "starting_structure": "a calculated one from the Open Quantum Materials Database"}, "values": {"energy_to_exchange_two_nearby_atoms_eV": 0.06}, "ground_state": {"method": "r²SCAN", "program": "dft", "energy_above_hull_meV_per_atom": 5, "magnetic_order": "none"}, "notes_on_the_results": {"notes": ["The cheapest pair is Ta–W2 (2.80 Å), whose exchange takes 0.06 eV.", "The mean distance to the atoms that were nearest to each site goes from 2.78 to 2.76 Å with W on Ta's site (7 W and 1 Ta) and from 2.77 to 2.79 Å with Ta on W2's site (7 W and 1 Ta).", "A learned potential (PET-OMat) gave DFT its first guesses, and found no other low minimum by pushing the atoms around this pair, leaving aside any in which it goes back. Also relaxed: Ta–W2 (3.17 Å), 0.06 eV higher; Ta–W1 (2.77 Å), 0.12 eV higher."]}, "run_times": {"this_property": ["The learned potential PET-OMat, relaxations of a supercell with an antisite pair (48 atoms, 3 defect positions): 19 s on 16 vCPUs (AMD EPYC).", "r²SCAN relaxation in a fixed cell, 4 runs (48 atoms, 3×3×3 k-mesh): from 53 s to 67 s (both of those: 4 steps) on 16 vCPUs (AMD EPYC), summing to 4.2 min.", "r²SCAN single point, 9 runs (48 atoms): from 76 s (3×3×3 k-mesh, spin-polarised) to 3.5 min (180 k-points) on 16 vCPUs (AMD EPYC), summing to 18 min.", "r²SCAN single point (4 atoms, 2,160 k-points): 12 s on 16 vCPUs (AMD EPYC).", "r²SCAN single point (4 atoms, 324 k-points): 7 s on 4 vCPUs (Intel Xeon Platinum 8488C).", "Together these used 6.0 vCPU-hours.", "Its runs, timed or not, include those on the perfect crystal."]}}